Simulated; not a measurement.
{"formula": "TlGaCl4", "space_group": "Pnma", "property": "spin–orbit splittings at the band edges", "method": {"name": "r²SCAN with spin–orbit coupling", "program": "dft", "known_error": "In our tests on 11 semiconductors with no atom heavier than tellurium, r²SCAN's split-off energies were typically 5% under the measured ones (in Carrier and Wei, arXiv:cond-mat/0403409), while its gaps are usually too narrow, and its spin splittings have had only one test against measurement (Sakano et al., arXiv:1205.3005)."}, "notes": ["The bands, and so the gap, were made self-consistent with spin–orbit coupling, with no atom moved.", "The crystal has an inversion, which with time reversal keeps every level twofold, so no band's spins are split.", "Coordinates of k are in the reciprocal axes of the conventional cell.", "The remaining notes are on the crystal's structure and ground state.", "Without spin–orbit coupling, the gap in r²SCAN+rVV10 of a halide of Tl or Pb is typically about 10% too narrow.", "With spin–orbit coupling a gap in r²SCAN+rVV10 is usually too narrow, so it needn't be nearer the real one than the gap without."], "values": {"r²SCAN_gap_without_the_coupling_eV": 4.71, "r²SCAN_gap_with_the_coupling_eV": 4.49, "valence_top_at": "near k = (0, 0.21, 0)", "conduction_bottom_at": "near k = (0.17, 0, 0)", "valence_spin_splitting_meV": 0, "valence_spin_splitting_coefficient_α_eV_Å": 0, "conduction_spin_splitting_meV": 0, "conduction_spin_splitting_coefficient_α_eV_Å": 0}, "structure": {"cell": {"a": 10.564, "b": 6.959, "c": 9.275}, "sites": [["Tl", "4c", 0.1923, 0.25, 0.2113], ["Ga", "4c", 0.066, 0.25, 0.6869], ["Cl", "4c", 0.2409, 0.25, 0.5625], ["Cl", "4c", 0.3971, 0.25, 0.9471], ["Cl", "8d", 0.0675, -0.0016, 0.8275]], "relaxed_in": "r²SCAN+rVV10", "starting_structure": "a calculated one from the Materials Project"}, "ground_state": {"method": "r²SCAN+rVV10", "program": "dft", "energy_above_hull_meV_per_atom": 0, "magnetic_order": "none"}, "notes_on_the_results": {"notes": ["Without the coupling, neither edge is a threefold level that lies clear of the other bands, so no split-off energy is given."]}, "run_times": {"this_property": ["r²SCAN single point (24 atoms, 16 k-points): 15 s on 4 vCPUs (AMD EPYC).", "r²SCAN single point (24 atoms, 60 k-points): 12 s on 16 vCPUs (AMD EPYC).", "r²SCAN single point with band energies, 2 runs (24 atoms, 16 k-points): 12 s (bands at 12 k-points) and 16 s (bands at 41 k-points) on 16 vCPUs (AMD EPYC).", "r²SCAN single point with band energies (24 atoms, 16 k-points, bands at 7 k-points): 18 s on 4 vCPUs (AMD EPYC).", "r²SCAN+SOC single point with band energies (24 atoms, 16 k-points, with a search for the band edges over many further k-points): 35 s on 16 vCPUs (AMD EPYC).", "Together these used 22 vCPU-minutes."]}}